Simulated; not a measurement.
{"formula": "SrCa4Se5", "space_group": "C2/m", "property": "spin–orbit splittings at the band edges", "method": {"name": "r²SCAN with spin–orbit coupling", "program": "dft", "known_error": "In our tests on 11 semiconductors with no atom heavier than tellurium, r²SCAN's split-off energies were typically 5% under the measured ones (in Carrier and Wei, arXiv:cond-mat/0403409), while its gaps are usually too narrow, and its spin splittings have had only one test against measurement (Sakano et al., arXiv:1205.3005)."}, "notes": ["The bands, and so the gap, were made self-consistent with spin–orbit coupling, with no atom moved.", "The crystal has an inversion, which with time reversal keeps every level twofold, so no band's spins are split.", "Coordinates of k are in the reciprocal axes of the conventional cell.", "The remaining notes are on the crystal's structure and ground state.", "The gap in r²SCAN+rVV10 is typically 20 to 30% too narrow, by our tests."], "values": {"r²SCAN_gap_without_the_coupling_eV": 2.51, "r²SCAN_gap_with_the_coupling_eV": 2.38, "valence_top_at": "Γ", "conduction_bottom_at": "zone-boundary point k = (1, 0, 0)", "valence_split_off_energy_eV": 0.4, "valence_spin_splitting_meV": 0, "valence_spin_splitting_coefficient_α_eV_Å": 0, "conduction_spin_splitting_meV": 0, "conduction_spin_splitting_coefficient_α_eV_Å": 0}, "structure": {"cell": {"a": 14.016, "b": 4.225, "c": 10.356, "beta": 119.49}, "sites": [["Sr", "2a", 0, 0, 0], ["Ca", "4i", 0.2005, 0, 0.7968], ["Ca", "4i", 0.4012, 0, 0.5994], ["Se", "2c", 0, 0, 0.5], ["Se", "4i", 0.203, 0, 0.3069], ["Se", "4i", 0.3953, 0, 0.1047]], "relaxed_in": "r²SCAN+rVV10", "starting_structure": "a calculated one from the Alexandria database"}, "ground_state": {"method": "r²SCAN+rVV10", "program": "dft", "energy_above_hull_meV_per_atom": 9, "magnetic_order": "none"}, "notes_on_the_results": {"notes": ["Without the coupling, the valence edge at Γ has three levels within 5.9 meV. With it, the second pair of levels there lies 3.7 meV lower than the first, and the third 403 meV lower. That fits one threefold level which the crystal field has split, with a split-off energy of 401 meV, though the levels' orbitals weren't examined.", "Without the coupling, the conduction edge isn't a threefold level that lies clear of the other bands, so it gets no split-off energy."]}, "run_times": {"this_property": ["r²SCAN single point, 2 runs (10 atoms): 9 s (36 k-points) and 18 s (144 k-points) on 4 vCPUs (AMD EPYC).", "r²SCAN single point with band energies (10 atoms, 36 k-points, bands at 86 k-points): 12 s on 16 vCPUs (AMD EPYC).", "r²SCAN single point with band energies (10 atoms, 36 k-points, bands at 53 k-points): 17 s on 4 vCPUs (AMD EPYC).", "r²SCAN+SOC single point with band energies (10 atoms, 36 k-points, with a search for the band edges over many further k-points): 15 s on 16 vCPUs (AMD EPYC).", "Together these used 10 vCPU-minutes."]}}